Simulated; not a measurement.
{"formula": "MnO", "space_group": "R-3m", "property": "sound speeds, the Debye temperature, and rough estimates of the thermal conductivity", "method": {"name": "Christoffel's equation for sound, starting from the crystal as relaxed in PBEsol", "program": "dft", "run_in": "PBEsol", "by_quantity": ["Debye temperature, longitudinal speed of sound, transverse speed of sound: PBEsol, from the elastic constants"], "in_general": "The elastic constants, from strained cells in the ground state's own method, give the speeds and the Debye temperature. Cahill's model gives the conductivity of a glass, and Slack's formula a rough one for the crystal, with no scattering calculated and the anharmonicity guessed from Poisson's ratio. In our test on 51 measured crystals, with r²SCAN's elastic constants, Slack's was typically off by a factor of 2.6, either way. The ground state's own program gives the stresses. Our own scripts fit the elastic constants to them, and apply the published formulas."}, "structure": {"cell": {"a": 3.144, "c": 7.271}, "sites": [["Mn", "3a", 0, 0, 0], ["O", "3b", 0, 0, 0.5]], "relaxed_in": "PBEsol", "starting_structure": "a measured one from the Crystallography Open Database"}, "values": {"longitudinal_sound_speed_of_a_polycrystal_in_km/s": 6.32, "shear_sound_speed_of_a_polycrystal_in_km/s": 2.92, "Debye_mean_of_the_sound_speeds_in_km/s": 3.26, "highest_sound_speed_in_any_direction_in_km/s": 6.85, "lowest_sound_speed_in_any_direction_in_km/s": 2.47, "acoustic_impedance_of_a_polycrystal_in_MRayl": 35.9, "Debye_temperature_from_the_elastic_constants_in_K": 445, "least_lattice_thermal_conductivity_at_300_K_by_Cahill's_model_in_W/(m_K)": 1.18, "lattice_thermal_conductivity_at_300_K_by_Slack's_formula_in_W/(m_K)": 8.4}, "notes_on_the_results": {"notes": ["Sound, from the elastic constants by the DFT code's PBEsol: in a polycrystal 6.32 km/s lengthwise and 2.92 in shear, from a bulk modulus of 162 GPa, a shear modulus of 48.3 GPa and a density of 5.68 g/cm³. Its acoustic impedance is 35.9 MRayl.", "The three waves' speeds in km/s are 6.83, 3.30 and 2.47 along a; 5.94, 2.58 and 2.58 along c. Over all directions they range from 2.47 to 6.85.", "Debye temperature: 445 K, from a mean speed of 3.26 km/s, which is over the single crystal's directions and weights the slowest waves most.", "Cahill's model gives 1.18 W/(m K) at 300 K for the conductivity that its lattice would have as a glass, which is roughly the least that it could have.", "Slack's formula gives 8.4 W/(m K) at 300 K, for 2 atoms in the primitive cell and a Grüneisen parameter of 2.26, which is only guessed from Poisson's ratio, 0.36. No scattering of phonons was calculated."]}, "run_times": {"this_calculation": ["PBEsol relaxation in a fixed cell for the elastic constants, 4 runs (4 atoms, 1,323 k-points, spin-polarised, 1 step): 2 to 13 s each on 16 vCPUs, summing to 21 s.", "PBEsol relaxation in a fixed cell for the elastic constants (4 atoms, 1,323 k-points, spin-polarised, 1 step): 3 s on 4 vCPUs (Intel Xeon).", "Together these used 5.8 vCPU-minutes."]}}